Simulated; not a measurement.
{"material": "amorphous SiO₂/largely crystalline HfO₂ with an oxide layer of 75% Li and 25% Ca", "family": "dipole layers between amorphous silica and largely crystalline hafnia", "design": {"dopant": "Li", "codopant": "Ca", "share": 25}, "added_cations_1e14_per_cm2": {"Ca": 1.81, "Li": 5.44}, "method": "Learned potentials made this structure. NEP89 quenched the two films, and PET-MAD relaxed them, and then, with every mass set to 25 u, melted the middle of the stack at 5000 K, held it at 3200 K for 4.5 ps, cooled it to 1400 K in 9 ps and then to 100 K, and relaxed it. r²SCAN at 500 eV (PAW, Γ point, dipole correction) then relaxed it for up to 12 steps, towards 0.12 eV/Å. Atoms tagged 0 stayed where the potentials put them, and those tagged 2 moved as one body. The undoped stacks' and crystalline oxides' values were calculated beforehand in the DFT code, with the same PAW files. A threshold shift is the vacuum step of a blank, which is the same stack with a layer of HfO₂, less this stack's.", "check_against_measurements": "This method missed its check: for six elements, differences between mean shifts were 0.32 V off, where 0.25 was allowed and predicting no change gives 0.44. That supports a large change's direction, and not its size. The other quantities are unchecked. No measured shift was compared for Ca. No measured shift was compared for Li.", "limits": "There is no silicon channel, gate metal or fixed charge, and the layer was put at the interface by hand. The potentials have no explicit long-range electrostatics. PET-MAD's energies favour large dipoles more than r²SCAN's do, so it probably exaggerates differences between layers. The slab's free faces can set its gap. The melt's height is fixed by an assumed volume for each oxide, which the added thickness mostly repeats.", "note": "This is one small glass. Its step scatters from glass to glass by 0.6 to 1.2 V, depending on the layer, so only the mean of many is a prediction. A state's shares are as the DFT code divides it among the atoms, and another division would give other shares.", "zero_of_the_shifts": "The blank only adds HfO₂ to HfO₂, which should shift nothing, yet its vacuum step lies 0.26 ± 0.05 V from that of the stack with no layer, for an unknown cause. So the zero of these shifts is unsure by about that much, and those from the blank were mostly more negative than the measured ones.", "threshold_shift_of_all_cells_V": {"mean": -0.872, "standard_error": 0.086, "cells": 127, "mean_from_the_stack_with_no_layer": -0.613}, "r2SCAN": {"vacuum_step_hafnia_less_silica_eV": -0.458, "slab_gap_eV": 4.475, "highest_filled_state_shares": {"O": 0.94, "Si": 0.04, "Hf": 0.0, "Li": 0.01, "Ca": 0.01}, "lowest_empty_state_shares": {"O": 0.41, "Si": 0.01, "Hf": 0.56, "Li": 0.0, "Ca": 0.01}, "threshold_shift_V": -1.086, "largest_force_left_eV_per_angstrom": 0.094, "dopants": {"Ca": {"effective_coordination_number": 4.99, "oxygen_bond_angstrom": 2.386, "share_of_its_oxygens_on_Si": 0.73, "share_of_its_oxygens_on_Hf": 0.55}, "Li": {"effective_coordination_number": 2.82, "oxygen_bond_angstrom": 1.937, "share_of_its_oxygens_on_Si": 0.47, "share_of_its_oxygens_on_Hf": 0.6}}, "Si_O_Si_bridges": 43, "oxygens_on_one_Si": 10, "O_O_bonds": 0}, "structure_from_the_learned_potentials": {"cell_angstrom": [10.5, 10.5, 28.0], "elements": "O Si Si Si O O O Si O O O O O O O Si O O Si Si O O Si O O Si O O Si O Si O Si O Si O O O Si O O O O O Si Si O O O Si O O O O Si O O Si O O O O O Si O Si O Si Si Si O O O O O Hf O Hf O O Hf Hf Hf Hf Hf O O O Hf O O O O Hf O Hf O O O O O O O O O O O O O Hf O Hf Hf O Hf Hf O O O O Hf Hf O O O Hf O O Hf O Hf Hf Hf O O O Hf O O O O Hf O O Li O Ca Ca O Li Li O Li O Li Li O", "tags": "1110101001101010110001001000111010000111111011110110101010000101001110101111211111112121212222212212122212221221222111112111222111222211221221211111111111111", "positions_angstrom": [[0.278, 10.354, 12.199], [6.819, 9.357, 10.75], [1.275, 9.844, 11.041], [6.634, 8.382, 7.612], [6.458, 1.104, 14.203], [3.826, 2.789, 8.927], [8.232, 10.067, 11.248], [9.465, 2.589, 8.38], [0.504, 2.255, 7.916], [6.786, 8.137, 11.865], [0.679, 8.358, 10.644], [0.215, 10.23, 7.873], [8.916, 0.35, 13.886], [9.564, 5.928, 6.192], [5.462, 10.19, 11.161], [0.152, 10.073, 6.238], [10.404, 3.733, 11.918], [7.967, 4.115, 10.79], [8.408, 1.641, 5.943], [4.251, 2.934, 7.387], [5.741, 6.997, 7.614], [7.873, 5.291, 15.718], [5.97, 5.375, 7.535], [7.142, 5.053, 6.471], [6.357, 5.866, 11.496], [5.689, 0.572, 6.205], [8.088, 7.968, 7.069], [10.138, 7.206, 8.503], [9.046, 3.053, 11.278], [8.355, 5.959, 13.14], [6.456, 4.582, 10.549], [8.391, 1.663, 7.578], [3.77, 2.994, 10.542], [6.766, 9.087, 9.054], [2.854, 0.858, 6.251], [1.548, 0.157, 5.579], [4.211, 0.313, 5.535], [1.257, 0.622, 10.052], [10.295, 7.087, 10.071], [6.722, 0.283, 17.018], [5.174, 3.691, 11.031], [9.381, 8.427, 13.188], [2.481, 3.906, 11.004], [4.683, 4.481, 7.088], [7.745, 6.762, 11.94], [4.059, 0.113, 11.901], [3.639, 0.13, 16.722], [9.449, 2.247, 9.945], [3.076, 2.492, 6.326], [7.881, 1.626, 13.773], [0.654, 5.731, 10.337], [6.43, 4.784, 8.971], [8.812, 6.997, 10.699], [9.149, 4.119, 7.983], [2.417, 6.361, 13.974], [2.651, 0.53, 7.861], [4.883, 8.294, 15.219], [9.586, 7.378, 6.969], [9.504, 0.503, 5.544], [8.792, 3.213, 5.544], [6.974, 1.133, 5.354], [3.703, 1.627, 11.395], [6.045, 9.573, 6.699], [7.165, 3.873, 15.42], [5.433, 1.809, 7.242], [8.686, 4.574, 6.489], [8.355, 2.951, 14.658], [9.242, 9.87, 12.573], [1.159, 4.725, 11.489], [1.196, 0.878, 8.495], [8.221, 2.118, 12.265], [10.424, 8.464, 6.072], [8.455, 5.107, 18.77], [3.927, 5.982, 13.71], [1.408, 2.574, 18.949], [8.37, 6.544, 17.343], [10.152, 1.244, 20.83], [3.032, 3.821, 18.384], [4.822, 7.865, 18.749], [8.416, 7.856, 18.996], [3.108, 9.417, 15.104], [10.2, 3.942, 18.475], [10.16, 9.181, 18.476], [6.677, 9.342, 18.528], [6.652, 5.023, 22.219], [1.381, 7.867, 18.963], [4.904, 8.975, 22.584], [4.902, 2.958, 18.858], [4.904, 7.607, 21.113], [2.813, 2.714, 16.708], [3.148, 3.772, 20.633], [6.652, 6.49, 20.824], [10.156, 3.772, 20.636], [10.152, 5.021, 22.222], [3.15, 1.243, 20.828], [8.432, 1.282, 17.412], [4.899, 3.725, 22.584], [1.405, 8.971, 22.585], [6.154, 5.602, 17.65], [10.151, 6.491, 20.829], [4.944, 10.346, 18.993], [1.404, 3.724, 22.596], [1.401, 0.914, 22.646], [8.402, 0.918, 22.644], [1.486, 0.157, 15.258], [8.399, 6.169, 22.643], [6.659, 3.77, 20.636], [4.903, 0.916, 22.638], [3.436, 5.582, 17.362], [4.903, 2.357, 21.112], [6.66, 9.02, 20.63], [1.35, 1.259, 16.942], [1.402, 7.606, 21.11], [1.401, 6.168, 22.643], [8.403, 7.608, 21.111], [1.398, 6.524, 17.291], [7.022, 2.981, 16.82], [5.783, 3.863, 14.64], [10.173, 2.531, 16.984], [10.162, 5.338, 16.941], [10.152, 10.268, 22.216], [3.247, 9.395, 18.496], [1.449, 10.394, 18.441], [6.848, 8.003, 16.941], [3.154, 6.492, 20.828], [6.655, 10.271, 22.215], [10.154, 9.02, 20.629], [2.864, 8.109, 16.82], [6.72, 3.986, 18.588], [8.441, 10.396, 18.892], [1.402, 2.359, 21.12], [8.404, 2.361, 21.117], [3.151, 10.268, 22.215], [8.407, 3.726, 22.594], [3.982, 0.057, 13.529], [10.096, 7.798, 16.984], [3.151, 5.02, 22.22], [6.656, 1.242, 20.825], [8.387, 2.592, 18.989], [4.904, 6.168, 22.646], [8.406, 8.974, 22.586], [4.875, 7.024, 16.919], [3.152, 9.02, 20.628], [2.182, 7.991, 13.876], [5.063, 7.499, 13.514], [1.393, 5.67, 12.801], [9.861, 5.086, 14.535], [4.553, 1.981, 14.982], [1.39, 5.083, 18.727], [10.214, 9.841, 15.127], [0.568, 7.872, 12.873], [9.911, 0.024, 16.864], [5.03, 1.169, 17.785], [2.84, 9.631, 11.396], [5.268, 4.866, 13.176], [6.367, 9.666, 15.45], [1.579, 5.918, 15.286]]}, "structure_after_r2SCAN": {"cell_angstrom": [10.5, 10.5, 28.0], "elements": "O Si Si Si O O O Si O O O O O O O Si O O Si Si O O Si O O Si O O Si O Si O Si O Si O O O Si O O O O O Si Si O O O Si O O O O Si O O Si O O O O O Si O Si O Si Si Si O O O O O Hf O Hf O O Hf Hf Hf Hf Hf O O O Hf O O O O Hf O Hf O O O O O O O O O O O O O Hf O Hf Hf O Hf Hf O O O O Hf Hf O O O Hf O O Hf O Hf Hf Hf O O O Hf O O O O Hf O O Li O Ca Ca O Li Li O Li O Li Li O", "tags": "1110101001101010110001001000111010000111111011110110101010000101001110101111211111112121212222212212122212221221222111112111222111222211221221211111111111111", "positions_angstrom": [[0.317, 10.256, 12.172], [6.845, 9.325, 10.738], [1.315, 9.771, 11.01], [6.634, 8.382, 7.612], [6.463, 0.995, 14.103], [3.826, 2.789, 8.927], [8.272, 10.023, 11.181], [9.465, 2.589, 8.38], [0.504, 2.255, 7.916], [6.816, 8.106, 11.854], [0.742, 8.265, 10.631], [0.215, 10.23, 7.873], [8.952, 0.315, 13.795], [9.564, 5.928, 6.192], [5.493, 10.158, 11.138], [0.152, 10.073, 6.238], [10.395, 3.641, 11.901], [7.982, 4.078, 10.732], [8.408, 1.641, 5.943], [4.251, 2.934, 7.387], [5.741, 6.997, 7.614], [7.891, 5.188, 15.576], [5.97, 5.375, 7.535], [7.142, 5.053, 6.471], [6.419, 5.838, 11.528], [5.689, 0.572, 6.205], [8.088, 7.968, 7.069], [10.138, 7.206, 8.503], [9.026, 2.997, 11.25], [8.496, 5.877, 13.064], [6.478, 4.578, 10.55], [8.391, 1.663, 7.578], [3.782, 2.978, 10.536], [6.766, 9.087, 9.054], [2.854, 0.858, 6.251], [1.548, 0.157, 5.579], [4.211, 0.313, 5.535], [1.262, 0.571, 10.042], [10.311, 7.03, 10.055], [6.732, 0.165, 16.864], [5.165, 3.717, 11.021], [9.326, 8.367, 13.114], [2.459, 3.843, 10.975], [4.683, 4.481, 7.088], [7.822, 6.751, 11.953], [4.088, 0.08, 11.854], [3.659, 0.031, 16.598], [9.46, 2.203, 9.923], [3.076, 2.492, 6.326], [7.87, 1.541, 13.672], [0.607, 5.625, 10.262], [6.43, 4.784, 8.971], [8.824, 6.992, 10.664], [9.149, 4.119, 7.983], [2.416, 6.288, 13.848], [2.651, 0.53, 7.861], [4.894, 8.169, 15.046], [9.586, 7.378, 6.969], [9.504, 0.503, 5.544], [8.792, 3.213, 5.544], [6.974, 1.133, 5.354], [3.749, 1.603, 11.369], [6.045, 9.573, 6.699], [7.164, 3.786, 15.28], [5.433, 1.809, 7.242], [8.686, 4.574, 6.489], [8.357, 2.874, 14.523], [9.262, 9.819, 12.508], [1.124, 4.649, 11.434], [1.196, 0.878, 8.495], [8.152, 2.035, 12.155], [10.424, 8.464, 6.072], [8.473, 4.992, 18.593], [3.911, 5.912, 13.507], [1.432, 2.441, 18.767], [8.401, 6.446, 17.181], [10.174, 1.117, 20.657], [3.058, 3.695, 18.216], [4.854, 7.754, 18.585], [8.438, 7.744, 18.823], [3.126, 9.312, 15.001], [10.214, 3.823, 18.308], [10.187, 9.067, 18.313], [6.696, 9.224, 18.366], [6.674, 4.896, 22.045], [1.396, 7.74, 18.798], [4.926, 8.848, 22.41], [4.924, 2.828, 18.682], [4.926, 7.48, 20.939], [2.819, 2.616, 16.529], [3.17, 3.646, 20.459], [6.674, 6.364, 20.651], [10.178, 3.646, 20.462], [10.174, 4.895, 22.048], [3.172, 1.117, 20.654], [8.44, 1.155, 17.253], [4.921, 3.599, 22.41], [1.427, 8.845, 22.411], [6.16, 5.484, 17.496], [10.173, 6.365, 20.655], [4.973, 10.231, 18.86], [1.426, 3.598, 22.422], [1.423, 0.788, 22.472], [8.424, 0.791, 22.471], [1.5, 0.04, 15.123], [8.42, 6.043, 22.469], [6.681, 3.644, 20.462], [4.925, 0.789, 22.464], [3.467, 5.466, 17.232], [4.925, 2.23, 20.938], [6.682, 8.893, 20.456], [1.358, 1.155, 16.806], [1.423, 7.48, 20.936], [1.423, 6.042, 22.469], [8.425, 7.482, 20.937], [1.435, 6.402, 17.157], [7.018, 2.869, 16.656], [5.78, 3.785, 14.499], [10.187, 2.432, 16.798], [10.191, 5.234, 16.796], [10.174, 10.142, 22.042], [3.279, 9.288, 18.355], [1.469, 10.264, 18.284], [6.866, 7.891, 16.772], [3.176, 6.366, 20.655], [6.676, 10.145, 22.041], [10.176, 8.894, 20.455], [2.895, 7.996, 16.679], [6.741, 3.871, 18.424], [8.46, 10.286, 18.734], [1.423, 2.233, 20.946], [8.426, 2.234, 20.944], [3.173, 10.141, 22.041], [8.429, 3.6, 22.42], [3.989, 0.002, 13.467], [10.127, 7.696, 16.812], [3.173, 4.894, 22.046], [6.678, 1.116, 20.651], [8.406, 2.479, 18.812], [4.926, 6.042, 22.472], [8.428, 8.848, 22.412], [4.898, 6.901, 16.762], [3.173, 8.893, 20.454], [2.155, 7.909, 13.769], [5.058, 7.426, 13.324], [1.349, 5.623, 12.71], [9.93, 4.884, 14.474], [4.564, 1.889, 14.917], [1.414, 4.946, 18.568], [10.244, 9.71, 15.016], [0.512, 7.758, 12.837], [9.932, -0.087, 16.721], [5.067, 1.044, 17.653], [2.89, 9.591, 11.319], [5.239, 4.778, 13.052], [6.406, 9.493, 15.317], [1.635, 5.786, 15.167]]}, "run_times": ["melt and quench of 2 cells with the learned potential PET-MAD, 64 runs (157 atoms): 1,968 to 5,883 s each on 4 vCPUs (AMD EPYC, Intel Xeon).", "r²SCAN relaxation, 127 runs (157 atoms): 94 to 970 s each on 16 vCPUs (AMD EPYC, Intel Xeon).", "HSE06 single point, 4 runs (157 atoms): 369 to 795 s each on 16 vCPUs (AMD EPYC, Intel Xeon)."]}